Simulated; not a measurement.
{"formula": "W2Mn3Fe", "space_group": "R-3m", "property": "relaxed structure and formation energy", "method": {"name": "r²SCAN", "program": "dft", "known_error": "On magnetic metals in our tests, it missed measured formation enthalpies by 0.08 eV per atom and volumes by 2% on average. Its competing phases and elements may have used any of our builds. Put on one zero, their energies agreed within 0.13 meV per atom in nine of ten, but about one magnetic run in fifty ended in another state."}, "notes": ["A learned potential took the relaxation's first steps, and DFT finished it. No distortion of lower symmetry was looked for, except any that an order of spins or orbitals brings, so the crystal may be unstable against one.", "The values with spin–orbit coupling rest on a further run, with no atom moved and the spins started along c. All the others leave it out.", "The hull is built from a list of measured and predicted phases of these elements, in the same method. Most of those were relaxed by a learned potential and then loosely by DFT, which in a few left the potential's cell as it was.", "In our tests the cohesive energies of 22 transition metals missed by 0.4 eV per atom on average, and a compound carries its elements' errors in proportion.", "The states at the Fermi level are averaged over about 0.1 eV.", "The formation energy is relative to bcc W, antiferromagnetic δ-Mn (lower in r²SCAN than its usual form) and ferromagnetic bcc Fe.", "r²SCAN puts the magnetic metals Cr, Fe and Co too low in energy beside many of their compounds, so one that has been made can seem unstable, most of all where that element is among its competing phases. In our tests, the formation energies of CoSb, Co₂P, Zr₂Co, HfCo₂, FeGe, FeSi and Cr₃Si lay about 0.1 to 0.2 eV per atom above measured ones, but those of Pt's alloys with Cr or Fe (CrPt₃, FePt, FePt₃ and Fe₃Pt) lay about as far below.", "r²SCAN can give a metal moments that are too large, or that the real one lacks, and can choose the wrong order."], "caution": "Some of these results are doubtful; see the notes after them.", "values": {"formation_energy_eV_per_atom": 0.142, "energy_above_hull_meV_per_atom": 142, "cohesive_energy_eV_per_atom": 4.91, "band_gap_eV": 0.0, "states_at_fermi_level_per_eV_per_atom": 0.73, "unenhanced_sommerfeld_coefficient_mJ_per_K2_per_mol_of_atoms": 1.72, "density_g_per_cm3": 12.7, "volume_Å3_per_atom": 12.83, "magnetic_order": "antiferromagnetic", "kind_of_order_is_decided_in_this_method": true, "net_moment_μB_per_formula_unit": 0.0, "formation_energy_with_spin_orbit_eV_per_atom": 0.147, "band_gap_with_spin_orbit_eV": 0.0, "states_at_fermi_level_with_spin_orbit_per_eV_per_atom": 0.74, "dimensions_of_bonding": 3, "is_polar": false, "nearest_neighbours_Å": {"Mn–Fe": 2.38, "W–Mn": 2.79}, "neighbours": {"W": "9 Mn (3 at 2.79 and 6 at 2.80 Å), 3 Fe at 2.81 Å and 4 W (1 at 2.90 and 3 at 2.93 Å)", "Mn": "2 Fe at 2.38 Å, 4 Mn at 2.39 Å and 6 W (2 at 2.79 and 4 at 2.80 Å) [icosahedron]", "Fe": "6 Mn at 2.38 Å and 6 W at 2.81 Å [icosahedron]"}, "lowest_mixture_of_other_formulas": [{"formula": "Mn", "share_of_atoms": 0.5}, {"formula": "W", "share_of_atoms": 0.333}, {"formula": "Fe", "share_of_atoms": 0.167}], "energy_above_that_mixture_meV_per_atom": 142}, "structure": {"cell": {"a": 4.79, "c": 11.621}, "sites": [["W", "6c", 0, 0, 0.3751], ["Mn", "9d", 0.5, 0, 0.5], ["Fe", "3a", 0, 0, 0]], "relaxed_in": "r²SCAN", "before_relaxation": {"source": "a calculated one from the Alexandria database", "space_group": "R-3m", "cell": {"a": 4.694, "c": 11.696}, "sites": [["W", "6c", 0, 0, 0.3752], ["Mn", "9d", 0.5, 0, 0.5], ["Fe", "3a", 0, 0, 0]]}}, "notes_on_the_results": {"notes": ["Another structure of this formula, one from OQMD in space group P6_3/mmc, lies 25 meV per atom below the crystal. That structure has a formation energy of 0.118 eV per atom and 13.0 Å³ per atom, and is listed with 12 atoms in its primitive cell. On its own mesh of k-points, that structure's gap is zero in r²SCAN.", "In its magnetic order, a distortion strains the crystal by up to 0.6% and shifts atoms by up to 0.06 Å, which is averaged out in the structure that is given."]}, "run_times": {"relaxation_and_ground_state": ["The learned potential PET-OMat, first guess at the structure, which DFT may not use (6 atoms): 12 s on 4 vCPUs (AMD EPYC).", "r²SCAN single point, 13 runs: from 10 s (6 atoms, 432 k-points, light settings) to 64 s (12 atoms, 242 k-points, spin-polarised, light settings) on 4 vCPUs (Intel Xeon), summing to 5.3 min.", "r²SCAN single point, 9 runs (spin-polarised): from 13 s (12 atoms, 256 k-points, light settings) to 49 s (12 atoms, 605 k-points) on 16 vCPUs, summing to 3.3 min.", "r²SCAN relaxation, 6 runs (spin-polarised): from 11 s (6 atoms, 8×8×8 k-mesh, 8 steps) to 96 s (12 atoms, 256 k-points, 6 steps) on 16 vCPUs, summing to 4.0 min.", "r²SCAN single point, 2 runs (6 atoms, spin-polarised, light settings): 23 s (7×7×7 k-mesh) and 26 s (484 k-points) on 4 vCPUs (Intel Xeon).", "r²SCAN single point with band energies (12 atoms, 605 k-points, bands at 392 k-points, spin-polarised): 79 s on 16 vCPUs (AMD EPYC).", "r²SCAN single point with density of states (12 atoms, 108 k-points, 864-point k-mesh for the density of states, spin-polarised): 27 s on 16 vCPUs (AMD EPYC).", "r²SCAN+SOC single point with density of states (12 atoms, 108 k-points, 864-point k-mesh for the density of states): 58 s on 16 vCPUs (AMD EPYC).", "Together these used 3.1 vCPU-hours."]}}